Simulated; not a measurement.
{"formula": "KVCl2F", "space_group": "P4/mmm", "property": "relaxed structure and formation energy", "method": {"name": "r²SCAN+U (U = 1 eV on V)", "program": "dft", "known_error": "On oxides and halides with a U in our tests, it missed measured formation enthalpies by 0.03 eV per atom and volumes by 1% on average. Its competing phases and elements may have used any of our builds. Put on one zero, their energies agreed within 0.13 meV per atom in nine of ten, but about one magnetic run in fifty ended in another state."}, "notes": ["A learned potential took the relaxation's first steps, and DFT finished it. No distortion of lower symmetry was looked for, except any that an order of spins or orbitals brings, so the crystal may be unstable against one.", "The hull is built from a list of measured and predicted phases of these elements, in the same method. Most of those were relaxed by a learned potential and then loosely by DFT, which in a few left the potential's cell as it was.", "The energies of the metals with a U, and of O₂, F₂ and Cl₂, each have a shift that is fitted to measured formation enthalpies.", "In our tests on fluorides of Cr and Co, the method favoured the metal's higher valence by about 0.2 eV per metal atom, which bears on the energy above the hull.", "The formation energy is relative to bcc K, V's fitted energy, Cl₂'s fitted energy and F₂'s fitted energy.", "Our list of phases has no other structure of this formula, so none was compared.", "Its gap is called direct or indirect in the zone of the magnetic cell, which is twice as large as the crystal's primitive cell and folds its bands.", "In our tests on five chlorides and bromides, the gap in r²SCAN with a U was up to 1.5 eV too narrow. We have tested no fluoride, whose gap may be several eV too narrow.", "r²SCAN+U can choose the wrong magnetic order, or give one to a crystal that really has none."], "structure": {"cell": {"a": 5.056, "c": 4.089}, "sites": [["K", "1a", 0, 0, 0], ["V", "1d", 0.5, 0.5, 0.5], ["Cl", "2e", 0, 0.5, 0.5], ["F", "1c", 0.5, 0.5, 0]], "relaxed_in": "r²SCAN+U (U = 1 eV on V)", "before_relaxation": {"source": "a calculated one from the Alexandria database", "space_group": "P4/mmm", "cell": {"a": 5.129, "c": 4.172}, "sites": [["K", "1a", 0, 0, 0], ["V", "1d", 0.5, 0.5, 0.5], ["Cl", "2e", 0, 0.5, 0.5], ["F", "1c", 0.5, 0.5, 0]]}}, "values": {"formation_energy_eV_per_atom": -2.249, "energy_above_hull_meV_per_atom": 40, "band_gap_eV": 2.64, "gap_is_direct": false, "least_direct_gap_eV": 2.67, "density_g_per_cm3": 2.86, "volume_Å3_per_atom": 20.9, "magnetic_order": "antiferromagnetic", "kind_of_order_is_decided_in_this_method": true, "net_moment_μB_per_formula_unit": 0.0, "dimensions_of_bonding": 3, "is_polar": false, "nearest_neighbours_Å": {"V–F": 2.04, "V–Cl": 2.53, "K–Cl": 3.25}, "neighbours": {"K": "8 Cl at 3.25 Å [KCl₈ cube]", "V": "2 F at 2.04 Å (180° apart) and 4 Cl at 2.53 Å [VF₂Cl₄ octahedron]", "Cl": "2 V at 2.53 Å (180° apart) and 4 K at 3.25 Å", "F": "2 V at 2.04 Å (180° apart)"}, "shortest_distances_of_other_pairs_Å": {"K–F": 3.57}, "lowest_mixture_of_other_formulas": [{"formula": "K4VCl6", "space_group": "R-3c", "share_of_atoms": 0.367, "formation_energy_eV_per_atom": -2.08, "structure_is_by_analogy": true}, {"formula": "KVCl3", "space_group": "Pnma", "share_of_atoms": 0.333, "formation_energy_eV_per_atom": -1.881, "structure_is_by_analogy": true}, {"formula": "VF2", "space_group": "P4_2/mnm", "share_of_atoms": 0.3, "formation_energy_eV_per_atom": -2.998, "structure_is_from": "the Materials Project"}], "energy_above_that_mixture_meV_per_atom": 40}, "notes_on_the_results": {"notes": ["Through its 4 Cl and 2 F, V shares corners with 6 V (V–F/Cl–V 180°). That count leaves out K.", "Occupations of the d shells' natural orbitals, out of 1 for each spin, with U = 1 eV on V: V, majority 0.99 × 3, 0.13 × 2 and minority 0.11, 0.10, 0.04 × 2, 0.03."]}, "run_times": {"relaxation_and_ground_state": ["The learned potential PET-OMat, first guess at the structure, which DFT may not use (5 atoms): 9 s on 4 vCPUs (Intel Xeon).", "r²SCAN+U single point, 12 runs (spin-polarised): from 9 s (5 atoms, 108 k-points, light settings) to 21 s (10 atoms, 192 k-points) on 4 vCPUs (Intel Xeon), summing to 2.4 min.", "r²SCAN+U relaxation (5 atoms, 96 k-points, spin-polarised, 5 steps): 16 s on 4 vCPUs (Intel Xeon).", "r²SCAN+U single point (5 atoms, 96 k-points, light settings): 5 s on 4 vCPUs (Intel Xeon).", "r²SCAN+U single point with band energies (10 atoms, 192 k-points, bands at 36 k-points, spin-polarised): 13 s on 16 vCPUs (Intel Xeon).", "r²SCAN+U single point with band energies (10 atoms, 192 k-points, bands at 19 k-points, spin-polarised): 27 s on 4 vCPUs (Intel Xeon).", "Together these used 17 vCPU-minutes."]}}